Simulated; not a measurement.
{"formula": "SrAu2SnGe", "space_group": "P4/nmm", "property": "plasma frequency and Fermi velocity", "method": {"name": "r²SCAN", "program": "The DFT code and BoltzTraP2 26.3.1", "known_error": "In our tests on 28 metals, its plasma frequencies missed the measured ones by 13% in the median and were mostly too high, most of all in the magnets Fe and FeSn, at 1.7 and 2.6 times the measured."}, "notes": ["BoltzTraP2 interpolated the bands from 594 irreducible k-points. The sums over the Fermi surface are at 300 K, without spin–orbit coupling. The plasma frequency is Drude's, unscreened. All electrons are taken to have one mean free path λ, which isn't calculated. Correlations that make electrons heavier are left out."], "structure": {"origin_choice": 2, "cell": {"a": 4.569, "c": 11.101}, "sites": [["Sr", "2c", 0.25, 0.25, 0.2305], ["Au", "2a", 0.75, 0.25, 0], ["Au", "2c", 0.25, 0.25, 0.6528], ["Sn", "2b", 0.75, 0.25, 0.5], ["Ge", "2c", 0.25, 0.25, 0.8793]], "relaxed_in": "r²SCAN", "starting_structure": "a calculated one from the Open Quantum Materials Database"}, "values": {"plasma_frequency_eV": 5.29, "rms_fermi_velocity_1e5_m_per_s": 8.44, "resistivity_times_mean_free_path_1e-16_ohm_m2": 15.2, "lowest_plasma_frequency_eV": 4.93, "highest_plasma_frequency_eV": 5.46, "resistivity_times_mean_free_path_along_best_axis_1e-16_ohm_m2": 13.8, "resistivity_times_mean_free_path_along_worst_axis_1e-16_ohm_m2": 19.0}, "ground_state": {"method": "r²SCAN", "program": "dft", "energy_above_hull_meV_per_atom": 0, "magnetic_order": "none"}, "notes_on_the_results": {"notes": ["The plasma frequency is 5.46 eV in the ab plane and 4.93 along c, with a root mean square of 5.29. On their own k-mesh, these sums have 0.35 states per eV and atom at the Fermi level.", "The resistivity times λ is 13.8 × 10⁻¹⁶ Ω m² in the ab plane and 19.0 along c, with a harmonic mean of 15.2."]}, "run_times": {"this_property": ["r²SCAN single point with band energies (10 atoms, 196 k-points, bands at 40 k-points): 24 s on 4 vCPUs (AMD EPYC).", "r²SCAN single point with band energies, 6 runs (10 atoms, 196 k-points): from 8 s (bands at 98 k-points) to 35 s (bands at 320 k-points) on 16 vCPUs (AMD EPYC), summing to 2.1 min.", "BoltzTraP2, band interpolation and Boltzmann transport, 4 runs (10 atoms): from 6 s (5 bands, 40 irreducible k-points) to 9 s (6 bands, 594 irreducible k-points) on 4 vCPUs (AMD EPYC), summing to 30 s.", "Together these used 38 vCPU-minutes."]}}